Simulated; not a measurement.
{"material": "amorphous La₇₉Zr₂₁ oxide", "family": "amorphous high-κ oxides", "design": {"base": "La", "second": "Zr", "second_percent": 21, "third": null, "third_percent": 0, "fourth": null, "fourth_percent": 0, "nitrogen": 0}, "nominal_atomic_percent": {"La": 30.33, "O": 61.61, "Zr": 8.06}, "method": "One cell of this glass, which learned potentials quenched from the melt and DFT then relaxed. One cell's values scatter about the glass's. Springs kept the hot anions from pairing. So fast a quench leaves more disorder than a real glass has, and the composition may really crystallise or unmix. VASP then calculated the cells in r²SCAN+rVV10 at one k-point, without spin. A learned potential proposes how the ions follow a strain or a field, and directions in which it slides are pinned. That can leave one cell's modulus a fifth too high. The moduli are Voigt's averages, an upper bound. Neighbours are counted within 1.32 times the cation's usual distance to its three nearest anions, and their means are over the cations. The mean bond length averages each kind of bond's median. The formation energy is from the elements' crystals and molecules, with no correction. The electrons' responses are plain r²SCAN's. The spectrum is of independent electrons on a finer mesh, with the empty bands raised by HSE06's shift. Tauc's line is fitted where α is 30,000 to 200,000 per cm, and no gap is given where it ends well below the cells' lowest transitions. The index is at 633 nm, from ε∞ in a finite field, with that spectrum's dispersion.", "check_against_measurements": {"summary": "Against measurements on dense films and bulk glasses of oxides and oxynitrides, this method's mean error, and its root-mean-square error in a change, were: density 1% low and 5% (45 cases); Young's modulus 18% low and 21% (29 cases); index 1% high and 3% (34 cases); dielectric constant κ 3% low and 37% (76 cases); Tauc gap 13% low and 23% (31 cases, and 1 with no value). Over amorphous materials of all sorts, they were 1% high and 2% for 50 bond lengths, and 1% high and 13% for 53 coordination numbers. No formation energy or thermal conductivity was compared.", "properties": {"density": {"bar": "met", "least_change_taken_as_resolved": "12%"}, "Young's modulus": {"bar": "missed, with an error in a change of 21% (23% among films), against a bar of 11% and 64% for predicting no change", "least_change_taken_as_resolved": "26%"}, "refractive index": {"bar": "missed, with an error in a change of 4.1% among films, against a bar of 3.5% and 19% for predicting no change", "least_change_taken_as_resolved": "7%"}, "dielectric constant κ": {"bar": "missed, with an error in a change of 37% (45% among films), against a bar of 15% and 90% for predicting no change", "least_change_taken_as_resolved": "57%"}, "Tauc gap": {"bar": "missed, with an error in a change of 23%, against a bar of 9% and 39% for predicting no change", "least_change_taken_as_resolved": "26%"}, "mean bond length": {"bar": "missed, with an error in a change of 2.7% among films, against a bar of 2% and 22% for predicting no change", "least_change_taken_as_resolved": "4%"}, "mean coordination number": {"bar": "missed, with an error in a change of 13% (15% among films), against a bar of 10% and 69% for predicting no change", "least_change_taken_as_resolved": "17%"}}}, "known_limit": "In the comparison with measurements, five of nine films with much La or Zr had a calculated κ of 1.6 to 1.8 times the measured one, though two of LaLuO₃ had a third too little. So a rise in κ that comes from adding either may not be real.", "atoms_in_the_cell": {"La": 30, "O": 61, "Zr": 8}, "density_g_per_cm3": 6.213, "youngs_modulus_gpa": 90.849, "mean_coordination": 6.447, "mean_bond_length_angstrom": 2.399, "formation_energy_ev_per_atom": -3.705, "bulk_modulus_gpa": 82.238, "shear_modulus_gpa": 34.52, "failures": [], "structure_from_the_learned_potential": {"cubic_cell_side_angstrom": 11.632, "positions_angstrom": {"La": [[0.117, 8.466, 6.109], [11.585, 0.05, 4.022], [2.446, 8.075, 3.527], [6.612, 2.93, 1.108], [5.939, 4.454, 4.911], [4.34, 11.096, 2.256], [2.004, 3.793, 9.59], [3.55, 7.055, 7.417], [0.2, 5.673, 1.002], [3.878, 5.097, 1.845], [1.864, 4.588, 4.797], [9.798, 2.165, 1.569], [5.417, 10.486, 5.797], [4.76, 2.293, 7.638], [7.86, 6.985, 6.744], [3.808, 8.37, 11.55], [9.445, 8.423, 3.302], [0.369, 9.764, 0.838], [2.285, 10.986, 8.045], [5.938, 9.41, 9.253], [9.201, 8.283, 9.995], [5.938, 5.338, 9.428], [11.154, 5.495, 7.302], [7.366, 6.497, 1.106], [1.622, 2.212, 1.392], [9.537, 4.836, 3.899], [9.124, 10.905, 6.971], [7.666, 10.371, 0.866], [10.763, 0.755, 10.142], [9.439, 4.276, 10.214]], "O": [[3.128, 1.47, 9.254], [7.921, 9.052, 8.013], [0.171, 9.273, 3.492], [5.83, 1.781, 10.833], [7.655, 11.154, 5.318], [4.349, 6.296, 4.258], [0.354, 0.946, 8.204], [3.55, 0.494, 6.417], [5.062, 0.686, 4.165], [10.179, 3.514, 7.989], [8.915, 1.078, 8.315], [6.838, 2.216, 5.79], [2.656, 9.477, 1.635], [5.421, 3.744, 2.805], [9.36, 0.326, 3.152], [2.719, 3.141, 3.191], [5.34, 10.471, 0.038], [5.772, 5.965, 7.047], [1.781, 6.074, 2.705], [9.949, 7.098, 5.326], [9.779, 1.674, 5.857], [7.122, 3.024, 8.614], [7.223, 8.691, 2.448], [4.069, 4.198, 8.739], [6.784, 0.621, 2.126], [1.505, 6.088, 8.752], [1.232, 3.757, 7.34], [2.185, 4.287, 0.33], [10.818, 6.352, 10.485], [7.165, 8.176, 11.095], [8.707, 1.854, 11.087], [4.624, 7.338, 9.542], [3.486, 1.04, 0.669], [11.388, 9.707, 10.155], [8.59, 4.379, 0.731], [5.75, 0.152, 8.706], [6.7, 8.433, 5.344], [1.741, 6.864, 5.655], [8.103, 10.859, 10.212], [8.326, 4.62, 6.037], [11.323, 3.65, 2.32], [4.875, 7.303, 1.748], [4.374, 9.246, 7.39], [7.246, 6.148, 3.608], [11.511, 0.476, 0.91], [11.243, 10.683, 6.041], [3.881, 3.281, 5.654], [8.244, 6.058, 9.095], [1.638, 8.716, 7.983], [4.446, 9.325, 3.974], [10.686, 7.755, 8.093], [9.95, 6.511, 2.275], [5.762, 4.997, 0.186], [2.276, 0.377, 3.218], [8.188, 2.877, 3.258], [3.338, 10.33, 9.979], [9.737, 9.17, 0.999], [11.416, 2.913, 10.834], [1.175, 1.749, 5.257], [11.257, 4.277, 5.355], [1.477, 7.721, 11.435]], "Zr": [[0.677, 7.762, 9.544], [3.24, 1.578, 4.621], [5.808, 7.706, 3.71], [4.269, 0.437, 10.604], [7.382, 1.085, 9.681], [8.407, 2.825, 6.957], [11.594, 2.298, 6.756], [7.542, 1.061, 3.98]]}}, "structure_relaxed_by_dft": {"cubic_cell_side_angstrom": 11.621, "positions_angstrom": {"La": [[0.131, 8.465, 6.075], [11.568, 0.074, 4.036], [2.463, 8.049, 3.505], [6.61, 2.921, 1.117], [5.931, 4.446, 4.903], [4.338, 11.078, 2.256], [1.988, 3.769, 9.56], [3.549, 7.015, 7.395], [0.19, 5.644, 0.972], [3.879, 5.081, 1.823], [1.86, 4.57, 4.776], [9.776, 2.135, 1.574], [5.437, 10.473, 5.812], [4.766, 2.292, 7.624], [7.847, 6.972, 6.739], [3.772, 8.369, 11.527], [9.417, 8.448, 3.311], [0.362, 9.751, 0.856], [2.263, 11.001, 8.035], [5.913, 9.38, 9.242], [9.188, 8.276, 9.995], [5.924, 5.329, 9.44], [11.122, 5.502, 7.282], [7.387, 6.489, 1.104], [1.624, 2.209, 1.375], [9.528, 4.832, 3.88], [9.145, 10.846, 7.021], [7.66, 10.372, 0.85], [10.753, 0.71, 10.135], [9.433, 4.259, 10.2]], "O": [[3.137, 1.474, 9.252], [7.891, 9.033, 8.011], [0.145, 9.288, 3.534], [5.846, 1.77, 10.835], [7.693, 11.147, 5.364], [4.346, 6.284, 4.271], [0.386, 1.0, 8.241], [3.557, 0.479, 6.4], [5.09, 0.683, 4.16], [10.175, 3.517, 7.985], [8.926, 1.082, 8.288], [6.814, 2.21, 5.811], [2.633, 9.481, 1.637], [5.398, 3.708, 2.803], [9.342, 0.285, 3.152], [2.715, 3.126, 3.173], [5.328, 10.462, 0.04], [5.76, 5.943, 7.042], [1.776, 6.068, 2.664], [9.904, 7.139, 5.323], [9.799, 1.703, 5.826], [7.131, 3.011, 8.607], [7.179, 8.701, 2.431], [4.064, 4.194, 8.741], [6.795, 0.621, 2.112], [1.467, 6.089, 8.757], [1.239, 3.789, 7.301], [2.194, 4.29, 0.3], [10.771, 6.377, 10.496], [7.136, 8.154, 11.076], [8.701, 1.834, 11.08], [4.586, 7.305, 9.543], [3.486, 1.038, 0.668], [11.398, 9.767, 10.137], [8.603, 4.378, 0.746], [5.756, 0.138, 8.709], [6.726, 8.422, 5.313], [1.732, 6.851, 5.635], [8.156, 10.847, 10.177], [8.322, 4.621, 6.024], [11.301, 3.609, 2.331], [4.788, 7.328, 1.772], [4.392, 9.199, 7.374], [7.213, 6.132, 3.568], [11.5, 0.472, 0.922], [11.299, 10.696, 6.082], [3.878, 3.278, 5.643], [8.23, 6.047, 9.092], [1.653, 8.71, 7.959], [4.433, 9.316, 3.994], [10.678, 7.79, 8.084], [9.958, 6.525, 2.286], [5.774, 4.996, 0.202], [2.277, 0.37, 3.223], [8.178, 2.86, 3.279], [3.314, 10.328, 9.975], [9.71, 9.16, 0.984], [11.402, 2.926, 10.857], [1.199, 1.759, 5.261], [11.24, 4.285, 5.344], [1.45, 7.737, 11.41]], "Zr": [[0.67, 7.79, 9.511], [3.255, 1.57, 4.608], [5.794, 7.707, 3.7], [4.272, 0.437, 10.594], [7.386, 1.086, 9.663], [8.412, 2.815, 6.932], [11.595, 2.305, 6.753], [7.528, 1.047, 3.985]]}}, "run_times": ["melt and quench on the learned potential PET-MAD-S 1.6, 6 runs (99 atoms): 3,971 to 9,924 s each on 4 vCPUs (Intel Xeon).", "r²SCAN+rVV10 relaxation in VASP, 6 runs (99 atoms): 905 to 1,813 s each on 16 vCPUs (AMD EPYC, Intel Xeon).", "r²SCAN response to a field in VASP, 4 runs (99 atoms): 2,465 to 4,924 s each on 16 vCPUs (AMD EPYC, Intel Xeon).", "r²SCAN+rVV10 force constants in VASP, 4 runs (99 atoms): 1,096 to 1,319 s each on 16 vCPUs (Intel Xeon).", "r²SCAN+rVV10 elastic constants in VASP, 6 runs (99 atoms): 1,874 to 4,278 s each on 16 vCPUs (AMD EPYC, Intel Xeon).", "HSE06 levels in VASP, 4 runs (99 atoms): 408 to 672 s each on 16 vCPUs (AMD EPYC, Intel Xeon).", "r²SCAN optical spectrum in VASP, 4 runs (99 atoms): 1,427 to 2,105 s each on 16 vCPUs (AMD EPYC, Intel Xeon)."]}